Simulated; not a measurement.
{"formula": "Ca2Bi2O7", "space_group": "Imma", "property": "electric field gradients and quadrupole couplings", "method": {"name": "r²SCAN", "program": "dft", "known_error": "In our tests on 74 crystals, 83 quadrupole couplings of various elements lay typically 10% from the measured ones, and within 25% four times in five, though small ones can be far off."}, "notes": ["The gradients are for atoms at rest. Vzz is the tensor's principal value of largest size. A coupling is the size of eQVzz/h, for the isotope's tabulated quadrupole moment Q (Stone, IAEA, INDC(NDS)-0833, 2021, and for Bi arXiv:2503.19488). A site's number counts its element's sites in the structure's order. The gradients are calculated with harder PAW data than usual, which can change the gradients at elements other than Bi by about a tenth.", "Spin–orbit coupling is left out, which can move the gradients at and beside Bi. In our tests it moved some heavy elements' by next to nothing, and Bi's in Bi₂Se₃ by over half."], "caution": "Some of these results are doubtful; see the notes after them.", "structure": {"cell": {"a": 7.655, "b": 10.629, "c": 7.643}, "sites": [["Ca", "4a", 0, 0, 0], ["Ca", "4c", 0.25, 0.25, 0.25], ["Bi", "4b", 0, 0, 0.5], ["Bi", "4d", 0.25, 0.25, 0.75], ["O", "4e", 0, 0.25, 0.8531], ["O", "8h", 0, 0.0971, 0.2641], ["O", "16j", 0.2177, 0.1182, 0.5525]], "relaxed_in": "r²SCAN", "starting_structure": "a guess, made by putting other elements into another crystal's structure, and relaxing or resizing it with learned potentials"}, "values": {"sites": {"Ca1": {"Vzz_1e21_V_per_m2": -5.57, "asymmetry": 0.87, "isotope": "43Ca", "quadrupole_coupling_size_MHz": 5.49, "highest_NQR_line_MHz": 1.08}, "Ca2": {"Vzz_1e21_V_per_m2": 3.05, "asymmetry": 0.2, "isotope": "43Ca", "quadrupole_coupling_size_MHz": 3.01, "highest_NQR_line_MHz": 0.643}, "Bi1": {"Vzz_1e21_V_per_m2": -28.8, "asymmetry": 0.81, "Vzz_axis": "towards a neighbouring O", "isotope": "209Bi", "quadrupole_coupling_size_MHz": 294, "highest_NQR_line_MHz": 46.2}, "Bi2": {"Vzz_1e21_V_per_m2": -11.2, "asymmetry": 0.76, "Vzz_axis": "at 46° to its shortest bond (to O)", "isotope": "209Bi", "quadrupole_coupling_size_MHz": 114, "highest_NQR_line_MHz": 18.1}, "O1": {"Vzz_1e21_V_per_m2": 9.72, "asymmetry": 0.62, "isotope": "17O", "quadrupole_coupling_size_MHz": 6.01, "highest_NQR_line_MHz": 1.69}, "O2": {"Vzz_1e21_V_per_m2": 12.9, "asymmetry": 0.01, "isotope": "17O", "quadrupole_coupling_size_MHz": 7.96, "highest_NQR_line_MHz": 2.39}, "O3": {"Vzz_1e21_V_per_m2": -9.48, "asymmetry": 0.94, "isotope": "17O", "quadrupole_coupling_size_MHz": 5.87, "highest_NQR_line_MHz": 1.57}}}, "ground_state": {"method": "r²SCAN", "program": "dft", "energy_above_hull_meV_per_atom": 0, "magnetic_order": "none"}, "notes_on_the_results": {"notes": ["By Löwdin's projections, Bi1's p orbital along the axis of Vzz holds 0.57 electrons, and the two across it 0.56 each on average; Bi2's p orbital along the axis of Vzz holds 0.56 electrons, and the two across it 0.57 each on average. These counts move charge from anions to cations, so they compare only between sites with like neighbours, and to about 0.03 electron. So small an imbalance says little about the gradient.", "Where the asymmetry is near 1, Vzz's sign and axis say little.", "The remaining notes are on the crystal's structure and ground state.", "At its size, the gap in r²SCAN is typically 20 to 40% too narrow, by our tests, and can be under half the real one."]}, "run_times": {"this_property": ["r²SCAN single point with electric field gradients (22 atoms, 5×5×5 k-mesh, 800 eV cutoff): 29 s on 4 vCPUs (AMD EPYC).", "r²SCAN single point (22 atoms, 5×5×5 k-mesh): 18 s on 4 vCPUs (AMD EPYC).", "Together these used 3.1 vCPU-minutes."]}}